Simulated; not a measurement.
{"formula": "LiBa2TcN4", "space_group": "P2_1/m", "property": "spin–orbit splittings at the band edges", "method": {"name": "r²SCAN with spin–orbit coupling", "program": "dft", "known_error": "In our tests on 11 semiconductors with no atom heavier than tellurium, r²SCAN's split-off energies were typically 5% under the measured ones (in Carrier and Wei, arXiv:cond-mat/0403409), while its gaps are usually too narrow, and its spin splittings have had only one test against measurement (Sakano et al., arXiv:1205.3005)."}, "notes": ["The bands, and so the gap, were made self-consistent with spin–orbit coupling, with no atom moved.", "The crystal has an inversion, which with time reversal keeps every level twofold, so no band's spins are split.", "Coordinates of k are in the reciprocal axes of the conventional cell.", "The remaining notes are on the crystal's structure and ground state.", "The gap in r²SCAN is typically 20 to 30% too narrow, by our tests."], "values": {"r²SCAN_gap_without_the_coupling_eV": 1.85, "r²SCAN_gap_with_the_coupling_eV": 1.85, "valence_top_at": "near k = (0.46, 0, −0.35)", "conduction_bottom_at": "Γ", "valence_spin_splitting_meV": 0, "valence_spin_splitting_coefficient_α_eV_Å": 0, "conduction_spin_splitting_meV": 0, "conduction_spin_splitting_coefficient_α_eV_Å": 0}, "structure": {"cell": {"a": 6.507, "b": 5.966, "c": 7.475, "beta": 109.51}, "sites": [["Li", "2e", 0.1526, 0.25, 0.3656], ["Ba", "2e", 0.6945, 0.25, 0.4233], ["Ba", "2e", 0.764, 0.25, 0.9464], ["Tc", "2e", 0.2065, 0.25, 0.7857], ["N", "2e", 0.37, 0.25, 0.0313], ["N", "2e", 0.38, 0.25, 0.635], ["N", "4f", 0.0316, 0.0079, 0.734]], "relaxed_in": "r²SCAN", "starting_structure": "a guess, made by putting other elements into another crystal's structure, and relaxing or resizing it with learned potentials"}, "ground_state": {"method": "r²SCAN", "program": "dft", "energy_above_hull_meV_per_atom": 0, "magnetic_order": "none"}, "notes_on_the_results": {"notes": ["Without the coupling, neither edge is a threefold level that lies clear of the other bands, so no split-off energy is given."]}, "run_times": {"this_property": ["r²SCAN+SOC single point with band energies (16 atoms, 36 k-points, with a search for the band edges over many further k-points): 10 s on 16 vCPUs (AMD EPYC)."]}}